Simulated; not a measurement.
{"formula": "Ba4PdSi3", "space_group": "Pmm2", "property": "Bader charges", "method": {"name": "r²SCAN, with Bader's analysis of the density", "program": "our DFT code", "known_error": "In our tests on over 100 crystals, our DFT code's and VASP's mean charges of an element differed by 0.01 e in the median, and by about 0.3 e at most, in perchlorates, where our DFT code's match a calculation with all the electrons."}, "notes": ["Sites are numbered by element in the order of the structure's list, and are given only where an element's atoms differ by 0.05 e or more.", "A Bader charge is not an oxidation state: in a salt it's usually smaller, and in an alloy it also counts how the atoms share the space.", "Our own script averages the atoms' charges, and gives any maximum of the density on a bond between two like atoms of a non-metal or metalloid to those atoms.", "Electrons between the atoms, as in an electride, count as an atom's unless the density has a maximum there."], "structure": {"cell": {"a": 4.311, "b": 5.056, "c": 11.732}, "sites": [["Ba", "1a", 0, 0, 0], ["Ba", "1b", 0, 0.5, 0.498], ["Ba", "1c", 0.5, 0, 0.7159], ["Ba", "1d", 0.5, 0.5, 0.2156], ["Pd", "1a", 0, 0, 0.3096], ["Si", "1b", 0, 0.5, 0.8002], ["Si", "1c", 0.5, 0, 0.4013], ["Si", "1d", 0.5, 0.5, 0.9158]], "relaxed_in": "r²SCAN", "starting_structure": "a calculated one from the Alexandria database"}, "values": {"mean_charges_e": {"Ba": 1.12, "Pd": -1.36, "Si": -1.05}, "charges_of_unlike_sites_e": {"Si1": -1.15, "Si2": -0.85, "Si3": -1.14}, "mean_basin_volumes_Å3": {"Ba": 31.3, "Pd": 32.6, "Si": 32.6}}, "ground_state": {"method": "r²SCAN", "program": "our DFT code", "energy_above_hull_meV_per_atom": 77, "magnetic_order": "none"}, "run_times": {"this_property": ["Our DFT code, r²SCAN single point with Bader charges (8 atoms, 336 k-points): 35 s on 4 vCPUs (AMD EPYC)."]}}